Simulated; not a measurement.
{"property": "core-level binding energies and their shifts (XPS)", "surface": "amorphous Si₃N₄ with 4.3 NH₂ and 4.3 NH per nm²", "species": "SiH2Cl2 (dichlorosilane), adsorbed whole. Its Si is bonded to 1 N of the surface. It accepts 1 hydrogen bond.", "structure_from": "r²SCAN+rVV10 in our DFT code relaxed it, after a search with a learned potential. It's the lowest structure found in which the adsorbate stays whole, and its reactions, which may lead lower, weren't searched for. In that functional it lies at -0.90 eV from the clean slab and the free adsorbate.", "series": ["Core levels after adsorption of the chlorosilanes on amorphous Si₃N₄ with 4.3 NH₂ and 4.3 NH per nm², changing the number of Cl", "Core levels after adsorption of the disubstituted silanes, SiH2X2, on amorphous Si₃N₄ with 4.3 NH₂ and 4.3 NH per nm², changing the group X", "Core levels after adsorption of SiH2Cl2 on NHx-ended silicon nitride, changing its form and face"], "slab": "The slab was cut from a glass that learned NEP potentials quenched from the melt, and that r²SCAN+rVV10 relaxed to zero stress. Its lower part is held, and the cut bonds there are capped with H. The learned PET-MAD-S 1.6 annealed both the glass and the slab's top, and r²SCAN+rVV10 then chose among several forms. Here its cell has 32 Si, 46 N, 30 H and 2 Cl in all, on 1.16 nm², which makes 0.86 of the added species per nm². This is one patch of 1.2 nm² of one glass, whose sites differ from each other and from other patches'. Its top has tetrahedra that share an edge, which may be unusually reactive. The clean face is metastable, as a rearranged form of a slab of 105 atoms lies about 2.9 eV lower in r²SCAN+rVV10.", "definition": "A binding energy is the energy that takes one electron out of that atom's core shell, with the other electrons relaxed and the nuclei held, as in the main line of an X-ray photoelectron spectrum (XPS). It counts from the clean face's vacuum level, with the substrate's own lines held where they are on the clean face, as spectra are aligned in practice. A measured spectrum counts from the sample's Fermi level, and so lies several eV lower, so it's the distances between the lines here, the substrate's included, that compare with one. A shift is this line less the other, so that a positive one is a higher binding energy. Its initial-state part is the change in the depth of the shell's Kohn–Sham level without a hole, and its final-state part is the rest, which is negative where the hole is better screened. Satellites, multiplets and vibrations are left out.", "method": "Plane-wave PAW DFT in VASP 6.6.1, in r²SCAN, HSE06 and PBEsol, all on that one structure, with a cutoff of 450 eV, real-space projectors, Gaussian smearing of 0.05 eV, the Γ point, and the Coulomb kernel cut off across the vacuum. The PAW files are Si_GW, N_GW, H and Cl_GW. Each energy is the difference of two self-consistent total energies, with and without the hole (ΔSCF). The hole is spherical and has no spin, and the rest of the core is frozen. The runs have no spin. The electron leaves the slab. Our own classical correction turns the thin slab, with a hole in every cell, into a thick solid with one hole. It treats the hole as a charge in a layered dielectric (after Komsa and Pasquarello, Phys. Rev. Lett. 110, 095505, 2013), whose permittivity is the slab's own answer to a field in r²SCAN. With a hole the bands' fillings are held, with few or no empty bands, so VASP's warnings of too few bands and of their order are expected. The energy is minimised until a step gains under 3 meV, or for at most 16 steps (twice, if those still gain over 30), in PBEsol from the ground state's orbitals, and then in each other functional from the last one's. That aims at the state which grows out of the ground state, though where the hole pulls an empty level down, electrons can drift into it. Charges are Bader's, from critic2, and count the hole's own. They're only a rough guide to a shift, since a hole makes its atom's basin swell, and the border between two atoms of one element moves easily. So a species' gain of Bader electrons overstates what the hole draws from the slab, most of all where its atom is bonded to the surface. A bond here is a distance within about 0.4 Å of the sum of two covalent radii.", "scale": "The calculation gives only differences, so each functional is made to match one measured line of each element, which no shift depends on: Si 2p3/2 at 107.1 eV in SiH4 gas (our estimate from the 107.3 eV that Ozaki et al., 2016 give for Si 2p, which we take for the doublet's centre); Cl 2p3/2 at 207.39 eV in HCl gas (as given by Beach, 1985); N 1s at 405.52 eV in NH3 gas (as given by Jana and Herbert, 2023).", "known_errors": "Our lab check was on OH, water and small molecules on oxides, half of them on TiO₂. r²SCAN missed 14 measured shifts between two lines of one element in one sample by 0.30 eV on average, or 11% of their mean size (HSE06 by 0.31 eV and PBEsol by 0.29 eV), and by 1.1 at most, and had the right sign in 14 of the 14 of 0.2 eV or more. It missed 4 distances between lines of unlike elements by 0.34 eV on average, or 0.16% (HSE06 by 0.26 eV and PBEsol by 0.53 eV), and by 0.5 at most. That met our own marks. It had no case like this one, with such a species on this sort of substrate, so these values' errors may be larger. On the molecules by which we chose the PAW files, r²SCAN's shifts differed on average from those of all-electron PySCF, whose whole core relaxes, by 0.18 eV for Si (7%; 6 molecules; 0.11 eV in the final-state part alone), 0.09 eV for Cl (3%; 7 molecules; 0.03 eV in the final-state part alone) and 0.04 eV for N (1%; 8 molecules; 0.02 eV in the final-state part alone). In tests on a few insulators and semiconductors, a line moved by 0.03 eV on average and 0.16 at most with the holes twice as far apart, at the same coverage (21 holes, in PBEsol); by 0.03 eV on average and 0.10 at most with a thicker slab (9 holes, in PBEsol); by 0.01 eV on average and 0.08 at most with a finer k-mesh (15 holes, in PBEsol); by 0.03 eV on average and 0.13 at most with a cutoff of 600 eV and exact projectors (9 holes, in r²SCAN). Between our thin slabs of one compound, the distance of the substrate's own lines from each other varies by up to about 0.4 eV (0.7 in SrTiO₃). No shift of a surface species from a free molecule was checked against measurements, and such a one also has the error of the face's vacuum level. The lines are for this coverage, and include the field of the species in the other cells. In three PBEsol tests outside metals, a quarter of the coverage moved a line by 0.14 to 0.37 eV, or 14 to 27% of the species' change to the vacuum level. A line also depends on its structure: bonds 0.02 Å shorter moved one molecule's Hf 4f by 0.22 eV.", "substrate": {"about": "Its own lines are of a hole on one atom near the clean slab's middle, which is only 5 Å under its outermost atoms, moved by their initial-state shifts to the mean of that element's atoms there.", "binding_energy_eV": {"Si 2p3/2": {"r²SCAN": 105.23, "HSE06": 105.27, "PBEsol": 105.11}, "N 1s": {"r²SCAN": 401.02, "HSE06": 401.07, "PBEsol": 401.17}}, "standard_deviation_of_those_atoms'_levels_in_r²SCAN_eV": {"Si": 0.29, "N": 0.36}, "electronic_permittivity_in_the_slab's_middle_in_r²SCAN": 4.1, "change_of_the_vacuum_level_from_the_clean_face's_in_r²SCAN_eV": 1.11}, "lines": [{"line": "Si 2p3/2", "atom": "Si1", "which_is": "Si in SiH2Cl2, bonded to 2 H and 2 Cl, and to N of the surface", "atoms_like_it_with_itself": 1, "bond_lengths_ang": {"H": [1.47, 1.48], "Cl": [2.09, 2.22], "surface N": [2.06]}, "height_over_the_clean_face's_outermost_heavy_atom_ang": 0.1, "binding_energy_eV": {"r²SCAN": 105.91, "HSE06": 105.97, "PBEsol": 105.74}, "shifts": [{"from": "the substrate's own line", "eV": {"r²SCAN": 0.68, "HSE06": 0.71, "PBEsol": 0.63}, "initial-state_part_in_r²SCAN_eV": 0.46, "final-state_part_in_r²SCAN_eV": 0.22}, {"from": "free SiH2Cl2's Si bonded to 2 H and 2 Cl", "eV": {"r²SCAN": -2.94, "HSE06": -2.91, "PBEsol": -2.99}, "initial-state_part_in_r²SCAN_eV": -1.47, "final-state_part_in_r²SCAN_eV": -1.47}], "in_r²SCAN": {"bader_charge_without_and_with_the_hole_e": [2.76, 2.01], "species'_gain_of_bader_electrons_with_the_hole": 0.3, "correction_for_the_hole's_images_already_included_eV": 2.59}}, {"line": "Cl 2p3/2", "atom": "Cl2", "which_is": "Cl in SiH2Cl2, bonded to Si", "atoms_like_it_with_itself": 1, "bond_lengths_ang": {"Si": [2.22]}, "hydrogen_bonds": ["accepted from N, 2.46 Å from the H"], "height_over_the_clean_face's_outermost_heavy_atom_ang": 1.1, "binding_energy_eV": {"r²SCAN": 202.52, "HSE06": 202.48, "PBEsol": 202.55}, "shifts": [{"from": "free SiH2Cl2's Cl bonded to Si", "eV": {"r²SCAN": -3.93, "HSE06": -3.96, "PBEsol": -3.9}, "initial-state_part_in_r²SCAN_eV": -2.53, "final-state_part_in_r²SCAN_eV": -1.4}], "in_r²SCAN": {"bader_charge_without_and_with_the_hole_e": [-0.78, 0.0], "species'_gain_of_bader_electrons_with_the_hole": 0.12, "correction_for_the_hole's_images_already_included_eV": 2.69}}, {"line": "Cl 2p3/2", "atom": "Cl3", "which_is": "Cl in SiH2Cl2, bonded to Si", "atoms_like_it_with_itself": 1, "bond_lengths_ang": {"Si": [2.09]}, "height_over_the_clean_face's_outermost_heavy_atom_ang": 1.4, "binding_energy_eV": {"r²SCAN": 203.76, "HSE06": 203.74, "PBEsol": 203.73}, "shifts": [{"from": "free SiH2Cl2's Cl bonded to Si", "eV": {"r²SCAN": -2.7, "HSE06": -2.7, "PBEsol": -2.73}, "initial-state_part_in_r²SCAN_eV": -1.46, "final-state_part_in_r²SCAN_eV": -1.24}], "in_r²SCAN": {"bader_charge_without_and_with_the_hole_e": [-0.76, 0.01], "species'_gain_of_bader_electrons_with_the_hole": 0.13, "correction_for_the_hole's_images_already_included_eV": 2.73}}, {"line": "N 1s", "atom": "N4", "which_is": "surface N bonded to 2 H and Si, and to Si of the species", "atoms_like_it_with_itself": 1, "bond_lengths_ang": {"H": [1.02, 1.02], "Si": [1.81], "species Si": [2.06]}, "height_over_the_clean_face's_outermost_heavy_atom_ang": -0.9, "binding_energy_eV": {"r²SCAN": 403.31, "HSE06": 403.34, "PBEsol": 403.25}, "shifts": [{"from": "the substrate's own line", "eV": {"r²SCAN": 2.29, "HSE06": 2.26, "PBEsol": 2.08}, "initial-state_part_in_r²SCAN_eV": 1.73, "final-state_part_in_r²SCAN_eV": 0.56}], "in_r²SCAN": {"bader_charge_without_and_with_the_hole_e": [-1.66, -1.5], "correction_for_the_hole's_images_already_included_eV": 2.43}}], "agreement_of_the_functionals": {"shifts_whose_sign_they_agree_on": 5, "shifts_whose_sign_they_disagree_on": 0, "their_mean_span": "0.09 eV, or 4% of the shifts' mean size"}, "clean_face's_top_atoms'_binding_energies_in_r²SCAN_eV": ["N bonded to 2 H and Si, 1.0 Å deep: 402.50", "Si bonded to 4 N, 2.6 Å deep: 105.38", "N bonded to H and 2 Si, 2.2 Å deep: 401.38", "N bonded to 3 Si, 3.2 Å deep: 400.43", "N bonded to 3 Si, 3.0 Å deep: 401.13"], "structure": {"about": "In Å, with z along the outward normal. The atoms with lines are numbered, and the rest of the species and the slab's nearest atoms follow.", "cell_ang": [[10.728, 0.0, 0.0], [0.593, 10.854, 0.0], [0.0, 0.0, 21.0]], "atoms": ["Si1 0.00 0.00 0.00", "Cl2 1.99 0.15 0.98", "Cl3 -0.93 1.33 1.31", "N4 -1.81 -0.20 -0.97", "H 0.54 0.54 -1.26", "H -0.11 -1.43 0.33", "H -2.22 0.73 -1.04", "H -2.39 -0.73 -0.32", "Si -1.87 -0.97 -2.61", "H -1.74 -3.25 0.52", "H 1.78 -1.20 -2.47", "H 3.16 1.71 -0.53", "H 2.01 -2.45 -0.53", "H -2.36 2.99 -0.26", "N 1.69 1.08 -3.69", "N -1.09 -2.50 -2.36", "N -1.02 0.14 -3.65", "N -0.29 2.79 -2.79", "N -3.53 -1.09 -3.09", "H 3.46 -1.64 -0.77", "Si 0.61 -0.11 -4.11", "N 1.33 -1.42 -3.35", "H -4.23 -1.93 -0.46", "N -2.52 -3.29 -0.12", "Si 1.38 2.74 -3.31", "N -2.94 1.84 -3.16", "N 2.85 -2.38 -1.08", "Si -4.03 0.54 -3.48", "N 3.74 2.47 -0.88", "Si -1.36 1.87 -3.83"]}, "run_times": ["the ground state of a slab in VASP, in PBEsol and then r²SCAN and then HSE06, with its answer to a field (110 atoms): 712 s on 16 vCPUs (AMD EPYC).", "a core hole of a slab in VASP, in PBEsol and then r²SCAN and then HSE06, 4 runs (110 atoms): 286 to 437 s each on 16 vCPUs (AMD EPYC)."]}